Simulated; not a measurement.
{"formula": "Na3AgIn2", "space_group": "Fd-3m", "property": "Bader charges", "method": {"name": "r²SCAN, with Bader's analysis of the density", "program": "our DFT code", "known_error": "In our tests on over 100 crystals, our DFT code's and VASP's mean charges of an element differed by 0.01 e in the median, and by about 0.3 e at most, in perchlorates, where our DFT code's match a calculation with all the electrons."}, "notes": ["A Bader charge is not an oxidation state: in a salt it's usually smaller, and in an alloy it also counts how the atoms share the space.", "Our own script averages the atoms' charges, and gives any maximum of the density on a bond between two like atoms of a non-metal or metalloid to those atoms.", "Electrons between the atoms, as in an electride, count as an atom's unless the density has a maximum there."], "structure": {"origin_choice": 2, "cell": {"a": 13.656}, "sites": [["Na", "48f", 0.42, 0.125, 0.125], ["Ag", "16c", 0, 0, 0], ["In", "32e", 0.2072, 0.2072, 0.2072]], "relaxed_in": "r²SCAN", "starting_structure": "a measured one from the Crystallography Open Database"}, "values": {"mean_charges_e": {"Na": 0.74, "Ag": -0.69, "In": -0.76}, "mean_basin_volumes_Å3": {"Na": 13.1, "Ag": 27.7, "In": 46.1}}, "ground_state": {"method": "r²SCAN", "program": "our DFT code", "energy_above_hull_meV_per_atom": 0, "magnetic_order": "none"}, "run_times": {"this_property": ["Our DFT code, r²SCAN single point with Bader charges (24 atoms, 5×5×5 k-mesh): 47 s on 4 vCPUs (AMD EPYC)."]}}